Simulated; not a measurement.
{"title": "H₂O breaking the Si–O back bond of (*CH₂)(*O)₂SiF, on α-cristobalite SiO₂(101) with 4.9 single silanols per nm²", "sort": "cleavage of a back bond", "process": "chemical etching, by neutral molecules or atoms in a vacuum, with no ions, light or solvent", "equation": "(*CH₂)(*O)₂SiF + H₂O(g) → (*CH₂)(*O)SiF(OH) + *OH", "notation": "A star marks an atom that is bound to the rest of the solid, a dot a dangling bond, and (g) one molecule or atom in the gas.", "surface": "α-cristobalite SiO₂(101) with 4.9 single silanols per nm². CH₂ took the place of one of the O atoms that bind the reacting atom to the solid. On the reacting Si atom, F took the place of OH.", "molecules": ["H₂O, water"], "series": [{"series": "A molecule breaks one of a surface atom's bonds (the proton's relay: none; the surface: α-cristobalite SiO₂(101) with 4.9 single silanols per nm²; the site: 1; the bond: to *O (a back bond); the atom's end groups: F; the atom's bonds to the solid: 3; the atom's replaced neighbours: 1 CH₂)", "what_changes": "the etchant", "here": "H₂O"}, {"series": "A molecule breaks one of a surface atom's bonds (the etchant: H₂O; the proton's relay: none; the surface: α-cristobalite SiO₂(101) with 4.9 single silanols per nm²; the site: 1; the atom's end groups: F; the atom's bonds to the solid: 3; the atom's replaced neighbours: 1 CH₂; the kind of bond: one to the solid)", "what_changes": "the bond", "here": "to *O (a back bond)"}, {"series": "A molecule breaks one of a surface atom's bonds (the etchant: H₂O; the proton's relay: none; the surface: α-cristobalite SiO₂(101) with 4.9 single silanols per nm²; the site: 1; the atom's end groups: F; the atom's bonds to the solid: 3; the kind of bond: one to the solid)", "what_changes": "the atom's replaced neighbours, and where an atom has unlike bonds the one that breaks", "here": "1 CH₂, bond to *O (a back bond)"}], "method": {"slab": "The slab was cut from the bulk crystal, with two sheets of tetrahedra. Its lowest layers are held at the bulk's places, and their cut bonds are capped with H. Its top was annealed with the learned potential PET-MAD-S 1.6, and r²SCAN+rVV10 then chose among several forms. For this record DFT relaxed all but the 40 held atoms of the slab's 113 (Si₃₂CH₁₇O₆₂F), in a periodic cell of 12.86 by 12.86 Å at 99° (1.63 nm²) that is 25 Å high. The cell's sides and the held atoms' places were set beforehand, with our DFT code, another plane-wave PAW code.", "dft": "Plane-wave PAW DFT in VASP 6.6.1, with a cutoff of 500 eV, the Γ point alone, Gaussian smearing of 0.01 eV and a dipole correction. Each gas is one molecule in a box, at the same cutoff. The PAW datasets are VASP's C_GW_new, F_GW_new, H_GW, O_GW_new and Si, whose projectors are applied in real space on slabs. Structures were converged on r²SCAN+rVV10's own forces, to 0.03 eV/Å unless a doubt says otherwise, by our optimiser, in which a learned potential only chooses the next point. Each energy is then a single point from a fresh start, with its total moment held at a whole number. Where a closed shell on a slab had orbitals that polarise easily, or a narrow gap, a start with opposed moments was tried too, and a triplet if that won, if the gap was narrow or, in r²SCAN+rVV10, if one atom had filled and empty levels close together. A molecule with a small gap was tried at other total moments. Other methods began from r²SCAN+rVV10's moments, and on a slab kept an open shell's total. The lowest state is given, and that search can miss a lower one. The values in HSE06-D3(BJ), rev-vdW-DF2 and RPBE are such single points on r²SCAN+rVV10's structures, and not those methods' own minima or saddles. RPBE has no dispersion term, so can put a state that dispersion binds, as it does a large adsorbed molecule, far too high. Short launches in RPBE start each run, seed its spins, and print the charges of r²SCAN+rVV10's orbitals, which they then hold still. Their energies and forces, of which VASP can warn, aren't used. HSE06's exact exchange is on VASP's coarser grid (PRECFOCK = Fast), which by an estimate puts about 1% of such cases off by 0.02 to 0.05 eV, or over 10% of a small value.", "search": "Paths were searched with the potential PET-MAD (PET-MAD-S 1.6, learned from r²SCAN without spin), with D3(BJ) added. From 2 choices of reacting atoms it relaxed 179 poses with the bonds half made, tried to climb from 27 of them to saddles, and drove the bonds from 16 other starts, and found 42 paths, repeats included. 7 of the lowest paths were then tried in DFT. The record gives one that runs downhill from the gas if there is one, and otherwise the lowest, preferring those without side reactions. Each saddle has a negative curvature in DFT, and was followed down on both sides. A lower path, or another reaction altogether, may exist. Any barrier between the gas and the path's start wasn't searched for in DFT. Beside those counts, a second search from 36 new starts, with another learned potential, offered DFT two further paths. The lowest product was also sought by a second search, from new starts.", "clusters": "A value “on a cluster” is the slab's in HSE06-D3(BJ), plus the named method's less HSE06-D3(BJ)'s on CH9FO3Si2, which is cut from each structure around the reacting atoms, with H on its 5 cut bonds. A gas is its own cluster. Those runs are PySCF's, all-electron and scalar-relativistic (X2C), with density fitting and no counterpoise correction. The functionals are in x2c-TZVPPall with added diffuse functions, and the VV10 and rVV10 terms are evaluated on densities that were converged without them. CCSD(T) is on restricted Hartree–Fock orbitals in x2c-TZVPPall, with a frozen core, and without the empty natural orbitals that MP2 and HSE06 hardly fill. MP2 adds those orbitals and the step to x2c-QZVPPall with diffuse functions, without extrapolating. Whatever the cluster leaves out, such as most of a molecule's binding by dispersion, stays the hybrid's. As a test of the cut, the change from r²SCAN+rVV10 to HSE06-D3(BJ) in the barrier differs by 0.03 eV between cluster and slab, or 2% of that value. In six steps of deposition, ωB97M-V's values on a cluster lay a mean 0.07 eV (6%) from its values on the whole slab in our DFT code, mostly binding more, and 0.19 eV (25%) for one adsorption.", "zero_point_terms": "They are harmonic, from the vibrations of 11 atoms at and around the reacting bonds, with all the others held. DFT's are from central differences of 0.03 Å, which soften the turning of an X–H, so that a free H₂'s or HF's reads up to about 200i cm⁻¹. "}, "known_errors": ["Where 17 saddles from the same search were set against experiments, mostly for small molecules on silicon and metals, r²SCAN+rVV10's energy from the gas was off by 0.38 eV on average (70% of their mean size), and too low in 16. Against seven measured activation energies of eliminations from silanes, halodisilanes and germanes in the gas, r²SCAN+rVV10 with zero-point terms was off by 0.18 eV on average (8%), and missed our mark on the changes between like reactions (0.28 eV off, or about 100% of their mean size). On those molecules ωB97M-V (7%) and CCSD(T) (5%) met our marks. The highest step of one atom's removal didn't predict the measured activation energies of eight whole etches of Si and SiO₂, and missed our mark. Three of those, all by halogens or their atoms, had a stage for which no path to a stable product was found, and the other five were off by 0.8 eV on average (about 80%). These checks, and any counts of repeated searches, are from calculations in our DFT code, another code. The quickest 26 of 28 steps that were searched afresh in both codes had the same sort of outcome, though in one a search found only a part of the path. Their r²SCAN+rVV10 barriers and other energies differed by a mean 0.018 eV (under 2%), and by at most 0.05 eV but for two reaction energies (0.13 and 0.28 eV), whose searches probably found different products. The other 2 weren't compared.", "In a random 44 steps with a whole barrier, a harder search from another seed moved that by a mean 0.04 eV (3%), and lowered no highest saddle by over 0.05 eV, but in two it found only a barrier 0.3 or 0.5 eV (5 or 48%) higher. Of eight with a partial or stray path, it lowered one by 1.05 eV (75% of those barriers' mean). Of 11 with no barrier, it gave a saddle in one. ", "Energies are electronic ones, extrapolated to no smearing, with no zero-point, thermal or entropy terms and no spin–orbit coupling. They hold for this slab and coverage, and the slab's size wasn't varied for this case."], "doubts": ["Some of these results are doubtful; see the notes after them."], "reacting_bonds": {"mechanism_searched": "The reacting Si atom gains OH, and the O atom from which it parts gains H.", "site_and_mechanism": "directly", "bonds_to_form": ["Si81–O114", "O57–H115"], "bonds_to_break": ["O114–H115", "Si81–O57"]}, "outcome": "One saddle was found on the path.", "values": [{"quantity": "barrier", "definition": "The energy of the saddle less that of the adsorbed complex. The path itself starts 1.14 eV above the latter, and no barrier between those two was calculated.", "eV": {"r²SCAN+rVV10": 1.71, "CCSD(T) on a cluster": 1.9, "HSE06-D3(BJ)": 1.76, "rev-vdW-DF2": 1.63, "RPBE": 1.87, "ωB97M-V on a cluster": 1.78}, "agreement": "The slab's 3 methods with dispersion span 0.13 eV, or 8% of r²SCAN+rVV10's value.", "zero_point_term_to_add_eV": {"r²SCAN+rVV10": -0.04}}, {"quantity": "saddle's energy from the gas", "definition": "The energy of the saddle less that of the reactants apart. It's negative where the saddle lies below the gas's level.", "eV": {"r²SCAN+rVV10": 1.04, "CCSD(T) on a cluster": 1.29, "HSE06-D3(BJ)": 1.14, "rev-vdW-DF2": 1.01, "RPBE": 1.53, "ωB97M-V on a cluster": 1.16}, "agreement": "The slab's 3 methods with dispersion agree on the sign, and span 0.13 eV, or 12% of r²SCAN+rVV10's value. RPBE, without dispersion, has the same sign as r²SCAN+rVV10.", "zero_point_term_to_add_eV": {"r²SCAN+rVV10": 0.06}}, {"quantity": "reverse barrier", "definition": "The energy of the saddle less that of the path's end.", "eV": {"r²SCAN+rVV10": 1.14, "CCSD(T) on a cluster": 1.24, "HSE06-D3(BJ)": 1.14, "rev-vdW-DF2": 1.04, "RPBE": 1.19, "ωB97M-V on a cluster": 1.17}, "agreement": "The slab's 3 methods with dispersion span 0.10 eV, or 9% of r²SCAN+rVV10's value.", "zero_point_term_to_add_eV": {"r²SCAN+rVV10": -0.05}}, {"quantity": "adsorption energy", "definition": "The energy of the adsorbed complex less that of the reactants apart. It's negative where the gas binds, before it reacts. Only places near the reacting sites were searched.", "eV": {"r²SCAN+rVV10": -0.67, "CCSD(T) on a cluster": -0.61, "HSE06-D3(BJ)": -0.62, "rev-vdW-DF2": -0.61, "RPBE": -0.34, "ωB97M-V on a cluster": -0.62}, "agreement": "The slab's 3 methods with dispersion agree on the sign, and span 0.06 eV, or 9% of r²SCAN+rVV10's value. RPBE, without dispersion, has the same sign as r²SCAN+rVV10.", "zero_point_term_to_add_eV": {"r²SCAN+rVV10": 0.09}}, {"quantity": "reaction energy", "definition": "The energy of the path's end less that of the reactants apart. It's negative where the step releases energy. The product is the minimum in which this path ends, and may not be the lowest.", "eV": {"r²SCAN+rVV10": -0.1, "CCSD(T) on a cluster": 0.05, "HSE06-D3(BJ)": 0.0, "rev-vdW-DF2": -0.03, "RPBE": 0.34, "ωB97M-V on a cluster": -0.01}, "agreement": "The slab's 3 methods with dispersion span 0.10 eV. RPBE, without dispersion, has the opposite sign to r²SCAN+rVV10. CCSD(T) on a cluster has the opposite sign to r²SCAN+rVV10.", "zero_point_term_to_add_eV": {"r²SCAN+rVV10": 0.11}}, {"quantity": "reaction energy to the lowest product found", "definition": "The same equation's energy, to the lowest product of a separate search over sites and conformers, which a learned potential proposed and DFT relaxed. No path to that product was calculated. This case's series take this value. Its route or site: directly. In it O57 is bonded to H115 and Si53; Si81 is bonded to F113, O78, O114 and C85; O114 is bonded to H116 and Si81; H115 is bonded to O57.", "eV": {"r²SCAN+rVV10": -0.18, "HSE06-D3(BJ)": -0.08, "rev-vdW-DF2": -0.11, "RPBE": 0.26}, "agreement": "The slab's 3 methods with dispersion agree on the sign, and span 0.10 eV, or 56% of r²SCAN+rVV10's value. RPBE, without dispersion, has the opposite sign to r²SCAN+rVV10."}], "rate_constants": {"about": "log₁₀ of rates in s⁻¹ over one saddle at one site, by harmonic transition-state theory. Each takes its method's energies, and r²SCAN+rVV10's quantum vibrations of the atoms that the zero-point terms cover, with those under 50 cm⁻¹ raised to that. The spread is that of the methods with dispersion. It isn't the whole error, since tunnelling, other paths, anharmonic motion and the other atoms' entropy are left out. None is given where a barrier is too low for the theory, or from a molecule that the method binds by under 3kT. They haven't been checked against measurements, and aren't rates of growth or etching.", "tables": [{"of": "From the gas over the saddle. It's for a free site and an ideal gas at 1 Torr, and holds while adsorbed molecules mostly desorb again. None is given where they would mostly fill the site.", "rates": [{"celsius": 25, "log10_per_second": {"r²SCAN+rVV10": -16.4, "CCSD(T) on a cluster": -20.6, "HSE06-D3(BJ)": -18.1, "rev-vdW-DF2": -15.9, "RPBE": -24.7, "ωB97M-V on a cluster": -18.4}, "spread_in_decades": 4.7}, {"celsius": 250, "log10_per_second": {"r²SCAN+rVV10": -8.7, "CCSD(T) on a cluster": -11.1, "HSE06-D3(BJ)": -9.7, "rev-vdW-DF2": -8.5, "RPBE": -13.5, "ωB97M-V on a cluster": -9.9}, "spread_in_decades": 2.6}, {"celsius": 600, "log10_per_second": {"r²SCAN+rVV10": -4.5, "CCSD(T) on a cluster": -6.0, "HSE06-D3(BJ)": -5.1, "rev-vdW-DF2": -4.4, "RPBE": -7.4, "ωB97M-V on a cluster": -5.2}, "spread_in_decades": 1.6}]}, {"of": "From the adsorbed complex over the saddle. The molecule can desorb instead, so this doesn't rank gases by how readily they react.", "rates": [{"celsius": 25, "log10_per_second": {"r²SCAN+rVV10": -16.3, "CCSD(T) on a cluster": -19.7, "HSE06-D3(BJ)": -17.2, "rev-vdW-DF2": -15.0, "RPBE": -19.1, "ωB97M-V on a cluster": -17.5}, "spread_in_decades": 4.7}, {"celsius": 250, "log10_per_second": {"r²SCAN+rVV10": -4.4, "CCSD(T) on a cluster": -6.3, "HSE06-D3(BJ)": -4.9, "rev-vdW-DF2": -3.7, "RPBE": -6.0, "ωB97M-V on a cluster": -5.1}, "spread_in_decades": 2.6}, {"celsius": 600, "log10_per_second": {"r²SCAN+rVV10": 1.8, "CCSD(T) on a cluster": 0.7, "HSE06-D3(BJ)": 1.5, "rev-vdW-DF2": 2.3, "RPBE": 0.9, "ωB97M-V on a cluster": 1.4}, "spread_in_decades": 1.6}]}, {"of": "Backwards from the path's end over the saddle.", "rates": [{"celsius": 25, "log10_per_second": {"r²SCAN+rVV10": -5.9, "CCSD(T) on a cluster": -7.7, "HSE06-D3(BJ)": -6.1, "rev-vdW-DF2": -4.3, "RPBE": -6.8, "ωB97M-V on a cluster": -6.6}, "spread_in_decades": 3.4}, {"celsius": 250, "log10_per_second": {"r²SCAN+rVV10": 1.9, "CCSD(T) on a cluster": 0.9, "HSE06-D3(BJ)": 1.8, "rev-vdW-DF2": 2.8, "RPBE": 1.4, "ωB97M-V on a cluster": 1.6}, "spread_in_decades": 1.9}, {"celsius": 600, "log10_per_second": {"r²SCAN+rVV10": 6.1, "CCSD(T) on a cluster": 5.5, "HSE06-D3(BJ)": 6.0, "rev-vdW-DF2": 6.6, "RPBE": 5.8, "ωB97M-V on a cluster": 5.9}, "spread_in_decades": 1.1}]}]}, "states": {"about": "All of these are r²SCAN+rVV10's, unless a key names another method. An atom's number is its place in the cell, and a bonded neighbour is any atom within about 1.3 times the sum of the covalent radii, which at a saddle can be a mere contact. Energies count from the surface before the step, with any arriving gas far away. An imaginary wavenumber is from DFT's curvature along a direction that the optimiser's model gave, so its size is roughly a lower limit. Stiff vibrations are the harmonic ones above 1300 cm⁻¹, of the atoms around the reacting bonds alone. A slab's gap and edges are those of the whole thin slab at its k-points, surface states and underside included, so they aren't the material's own. Where a molecule has no bound empty level, its LUMO is a state of its box. The dipole is the whole cell's, and is positive where its positive end is on top. Bader's charges are from VASP's smooth valence density, in basins that critic2 found, and in tests lay up to 0.23 e from those of our DFT code (about 6% of Si's, and 10% of H's). ", "in_order": [{"state": "the surface before the step", "is": "a minimum", "lengths_Å": {"Si81–O57": 1.62}, "stiff_vibrations_per_cm": [1377, 3018, 3072], "bonded_neighbours_Å": {"O57": "Si53 1.62, Si81 1.62", "Si81": "F113 1.60, O78 1.62, O57 1.62, C85 1.83"}, "bader_charges_e": {"O57": -1.63, "Si81": 3.14}, "gap_eV": {"r²SCAN+rVV10": 6.7, "HSE06-D3(BJ)": 7.75}, "band_edges_from_the_vacuum_eV": {"r²SCAN+rVV10": {"highest_filled": -8.19, "lowest_empty": -1.49}, "HSE06-D3(BJ)": {"highest_filled": -9.1, "lowest_empty": -1.35}}, "dipole_e_Å": -0.02, "angles_deg": {"Si81–O57–Si53": 140}}, {"state": "the arriving gas", "is": "a molecule of H₂O", "lengths_Å": {"O114–H115": 0.96}, "stiff_vibrations_per_cm": [1629, 3778, 3882], "bonded_neighbours_Å": {"O114": "H115 0.96, H116 0.96", "H115": "O114 0.96"}, "bader_charges_e": {"O114": -1.25, "H115": 0.62}, "homo_lumo_gap_eV": {"r²SCAN+rVV10": 7.19, "HSE06-D3(BJ)": 7.95}}, {"state": "the adsorbed complex", "is": "a minimum off the path, the lowest that was found with the gas whole, which may lie at another site", "energy_eV": -0.67, "lengths_Å": {"O114–H115": 0.96, "O114–H102": 1.71, "H116–O97": 2.09}, "stiff_vibrations_per_cm": [1377, 1636, 3020, 3074, 3654, 3827], "bonded_neighbours_Å": {"O97": "H101 0.97, Si73 1.63", "H102": "O98 0.99", "O114": "H115 0.96, H116 0.97", "H115": "O114 0.96", "H116": "O114 0.97"}, "bader_charges_e": {"O97": -1.49, "H102": 0.7, "O114": -1.28, "H115": 0.65, "H116": 0.66, "sum over the atoms from the gas": 0.03}, "gap_eV": {"r²SCAN+rVV10": 6.55, "HSE06-D3(BJ)": 7.6}, "dipole_e_Å": 0.01}, {"state": "the path's start", "is": "a minimum", "energy_eV": 0.47, "lengths_Å": {"Si81–O114": 1.86, "O57–H115": 2.6, "O114–H115": 1.01, "Si81–O57": 1.73}}, {"state": "the saddle", "is": "a saddle", "energy_eV": 1.04, "lengths_Å": {"Si81–O114": 1.77, "O57–H115": 1.44, "O114–H115": 1.07, "Si81–O57": 2.14}, "angles_deg": {"H115–O114–Si81": 90, "O57–Si81–O114": 71, "O114–H115–O57": 131, "Si81–O57–H115": 67}, "imaginary_wavenumber_per_cm": 451, "stiff_vibrations_per_cm": [1399, 1415, 2365, 3027, 3086, 3341], "bonded_neighbours_Å": {"O57": "Si53 1.60, Si81 2.14", "Si81": "O78 1.61, O114 1.77, O57 2.14, F113 1.63, C85 1.83", "O114": "H116 0.99, H115 1.07, Si81 1.77", "H115": "O114 1.07"}, "bader_charges_e": {"O57": -1.54, "Si81": 3.12, "O114": -1.45, "H115": 0.68, "sum over the atoms from the gas": -0.05}, "gap_eV": {"r²SCAN+rVV10": 6.18, "HSE06-D3(BJ)": 7.06}, "dipole_e_Å": 0.25}, {"state": "the path's end", "is": "a minimum", "energy_eV": -0.1, "lengths_Å": {"Si81–O114": 1.64, "O57–H115": 0.98, "O114–H115": 1.86, "Si81–O57": 3.05}, "stiff_vibrations_per_cm": [1387, 3004, 3059, 3518, 3588], "bonded_neighbours_Å": {"O57": "H115 0.98, Si53 1.61", "Si81": "F113 1.60, O78 1.61, O114 1.64, C85 1.83", "O114": "H116 0.97, Si81 1.64", "H115": "O57 0.98"}, "bader_charges_e": {"O57": -1.5, "Si81": 3.14, "O114": -1.49, "H115": 0.69, "sum over the atoms from the gas": -0.11}, "gap_eV": {"r²SCAN+rVV10": 6.53, "HSE06-D3(BJ)": 7.53}, "dipole_e_Å": 0.22}]}, "structures": {"about": "Positions in Å of the reacting groups and the atoms that hold them, with the vacuum along +z. The minima and saddles are r²SCAN+rVV10's. The slab is periodic in its plane, so two bonded atoms may be printed a cell apart.", "the path's start": "Si53 6.23 9.99 11.28; O57 5.25 11.15 11.78; O78 3.72 13.02 12.41; Si81 4.95 12.21 13.11; C85 6.63 13.00 13.19; F113 4.49 12.81 14.64; O114 4.58 10.64 14.04; H115 4.82 9.68 13.88; H116 4.34 10.83 14.96", "the saddle": "Si53 6.24 9.97 11.30; O57 5.19 11.06 11.83; O78 3.77 13.27 12.34; Si81 4.87 12.58 13.29; C85 6.65 13.00 13.20; F113 4.45 13.34 14.68; O114 4.25 11.05 13.91; H115 4.47 10.58 12.97; H116 3.29 11.05 14.14", "the path's end": "Si53 6.26 9.86 11.26; O57 5.11 10.95 11.58; O78 3.68 13.55 12.35; Si81 4.65 13.19 13.59; C85 6.45 13.28 13.27; F113 4.21 14.21 14.74; O114 4.29 11.67 14.11; H115 4.73 10.89 12.47; H116 3.36 11.47 14.26"}, "notes_on_the_results": {"doubts": ["The path's start lies 1.14 eV above the adsorbed complex. No path up to it was converged, so a higher saddle may lie there."]}, "run_times": ["relaxations with the learned potential PET-MAD and D3(BJ) (113 atoms): 54 s on 8 vCPUs (Intel Xeon).", "search for the lowest product with the learned potential PET-MAD and D3(BJ) (116 atoms): 514 s on 16 vCPUs (AMD EPYC).", "search for the step's paths with the learned potential PET-MAD and D3(BJ) (116 atoms): 3,665 s on 16 vCPUs (AMD EPYC).", "starts for a second search with the learned potential PET-MAD and D3(BJ) (116 atoms): 454 s on 8 vCPUs (AMD EPYC).", "searches for saddles and their ends with a learned potential, and not DFT (116 atoms): 52 s on one shared H100.", "single points on a second search's paths with the learned potential PET-MAD and D3(BJ) (116 atoms): 156 s on 4 vCPUs (AMD EPYC).", "first guesses at the step's saddles with the learned potential PET-MAD and D3(BJ) (116 atoms): 364 s on 16 vCPUs (Intel Xeon).", "relaxations with a learned potential, and not DFT (116 atoms): 64 s on one shared H100.", "checks of the proposed structures with the learned potential PET-MAD and D3(BJ) (116 atoms): 24 s on 8 vCPUs (AMD EPYC).", "single points of a molecule or a capped cluster in HSE06-D3(BJ), ωB97M-V, r²SCAN+rVV10, in a triple-zeta basis, in PySCF, 5 runs (3 to 16 atoms): 12 to 100 s each on 8 vCPUs (AMD EPYC).", "CCSD(T) of a molecule or a capped cluster in a triple-zeta basis, with MP2 in a quadruple-zeta one, in PySCF, 2 runs (3 to 13 atoms): 6 to 145 s each on 8 vCPUs (AMD EPYC).", "CCSD(T) of a molecule or a capped cluster in a triple-zeta basis, with MP2 in a quadruple-zeta one, in PySCF, 3 runs (16 atoms): 202 to 334 s each on 16 vCPUs (AMD EPYC, Intel Xeon)."]}